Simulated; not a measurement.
{"formula": "InS", "space_group": "Pnnm", "property": "point defect", "of": {"defect": "Cl on S's site"}, "method": {"name": "r²SCAN supercell at one k-point, searched from several starting structures in PBEsol, corrected for its size, and set against HSE06's band edges", "program": "VASP 6.6.1, with our DFT code for the band edges and the permittivity, and pydefect 0.10.1 for the correction", "known_error": "Twenty donors' levels were 0.15 eV from measured ones on average, but the seven deeper than 0.1 eV were 0.4 off and the worst 1.4; formation energies were 0.5 eV off for Schottky and Frenkel pairs, nearly all in halides, and a like calculation of neutral oxygen vacancies was 0.8 eV off."}, "notes": ["Charges from +1 to −1 were calculated, in a supercell of 48 atoms whose images lie 10.2 Å apart. There, at one mean-value k-point, away from Γ, VASP relaxed nine defect structures with PBEsol, and then, with r²SCAN, the best at each charge that the defect held. A relaxation stops, often at its first step in the second functional, once it is predicted to gain under 4 meV more in the first or 8 meV in the second, and that gain is counted. One that runs out of steps may have up to 50 meV left. The size correction (after Kumagai and Oba) uses a static permittivity of 12.7 to 15.5 by axis.", "Only the nearest neighbours are listed, so longer bonds may be left out.", "The remaining notes are on the crystal's structure and ground state.", "The gap in r²SCAN is typically 20 to 30% too narrow, by our tests."], "caution": "Some of these results are doubtful; see the notes after them.", "structure": {"cell": {"a": 4.703, "b": 10.658, "c": 3.964}, "sites": [["In", "4g", 0.124, 0.1194, 0], ["S", "4g", 0.0417, 0.6552, 0]], "relaxed_in": "r²SCAN", "starting_structure": "a measured one from the Crystallography Open Database"}, "values": {"host_band_gap_eV": 2.2, "stable_charges": [1, -1], "transition_levels": [{"charges": "+1/-1", "above_valence_band_eV": 2.03, "below_conduction_band_eV": 0.17}], "formation_energy_with_fermi_level_at_valence_band_top_eV": {"+1": -0.99, "-1": 3.07}, "formation_energy_with_fermi_level_in_mid_gap_eV": 0.1, "growth_for_these_energies": {"favours_the_defect": "most", "chemical_potentials_from_elements_at_0_K_eV": {"Cl": -1.93, "S": -1.37}, "in_equilibrium_with": ["solid InCl from the Materials Project"]}}, "ground_state": {"method": "r²SCAN", "program": "our DFT code", "energy_above_hull_meV_per_atom": 0, "magnetic_order": "none"}, "notes_on_the_results": {"notes": ["Aligned by the mean electrostatic potential, HSE06's valence-band top lies 0.28 eV below r²SCAN's, and its conduction-band bottom 0.13 eV above r²SCAN's, whose gap is 1.79 eV with the supercell's settings. Unless it is said below, a deep level stays put while those edges move, so its depth changes by that edge's shift.", "The level (+1/−1) takes more than one electron at once (negative U), and there the charge 0 lies 0.14 eV higher by a hydrogen-like estimate.", "At a charge of +1, it has 3 In at 2.67 to 2.75 Å, where S had 3 In at 2.53 to 2.56 Å. At a charge of −1, it has 5 In at 2.59 to 3.10 Å, where S had 3 In at 2.53 to 2.56 Å, and lies 0.8 Å off the site.", "At a charge of −1 each of the search's usual starting structures that settled in PBEsol left the extra electrons in its conduction band, which lies too low, or just below it, in an orbital that reaches far from the defect. In the perfect supercell, the best of nine other k-points puts the lowest empty level 0.54 eV higher than the usual one does. So four distorted starting structures were relaxed again at that k-point, whose total energies can't be set against the usual one's. The lowest structure that kept those electrons localised was relaxed in r²SCAN at the usual k-point, and kept them there too. Their orbital's largest share, 15%, is on one In. In that structure two In have closed up from 3.96 to 2.94 Å apart, and have 15% and 14% of the orbital.", "Cl₂ is taken as no richer than at 1000 K and 1 bar, and all else is at 0 K. With the Fermi level less than 0.99 eV above the valence-band top its energy is below zero, so it would form until it had pushed the Fermi level back.", "Another form of this crystal is 5 meV per atom lower, so this one may be unstable to a distortion that this supercell can't hold.", "The remaining notes are on the crystal's structure and ground state.", "Its volume ends 7% larger than in the measured structure from which it began, which is beyond the usual error."]}, "run_times": {"this_property": ["Our DFT code, r²SCAN single point (8 atoms, 48 k-points): 4 s on 4 vCPUs (AMD EPYC).", "Our DFT code, HSE06 single point with band energies (8 atoms, 64 k-points, bands at 6 k-points): 62 s on 16 vCPUs (AMD EPYC).", "Our DFT code, r²SCAN single point with band energies (8 atoms, 96 k-points, bands at 4 k-points): 6 s on 4 vCPUs (AMD EPYC).", "Our DFT code, r²SCAN DFPT Γ-point phonons, permittivity and Born charges with their ground state (8 atoms, 80 k-points, further k-points of its own for the field's response): 22 s on 16 vCPUs (AMD EPYC).", "pydefect, finite-size charge corrections, 9 runs: 2 to 3 s each on 4 vCPUs, summing to 20 s.", "Its runs, timed or not, include those on the perfect crystal, and any on an element, but not those behind its hull of competing phases."]}}